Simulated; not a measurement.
{"formula": "Er3Ir4Ge13", "space_group": "Pm-3n", "property": "Mössbauer parameters", "of": {"nucleus": "193Ir"}, "method": {"name": "r²SCAN", "program": "our DFT code", "known_error": "These runs use's own PAW data, which differ from the ground state's."}, "notes": ["Spin–orbit coupling is left out, which can move the gradients at and beside Ir. In our tests it moved some heavy elements' by next to nothing, and Bi's in Bi₂Se₃ by over half.", "The remaining notes are on the crystal's structure and ground state.", "Er is calculated as trivalent, with its 4f electrons held in the core, so their moment and levels are left out. Its PAW file is pslibrary's, regenerated with an added f projector that was set by agreement with VASP."], "structure": {"cell": {"a": 8.949}, "sites": [["Er", "6c", 0.25, 0, 0.5], ["Ir", "8e", 0.25, 0.25, 0.25], ["Ge", "2a", 0, 0, 0], ["Ge", "24k", 0, 0.1441, 0.3073]], "relaxed_in": "r²SCAN", "starting_structure": "a calculated one from the Materials Project"}, "values": {"sites": {"Ir": {"isomer_shift_mm_per_s": -0.05, "quadrupole_splitting_mm_per_s": 0.74, "Vzz_1e21_V_per_m2": 4.83, "asymmetry": 0, "Vzz_axis": "along ⟨111⟩"}}}, "ground_state": {"method": "r²SCAN", "program": "our DFT code", "energy_above_hull_meV_per_atom": 63, "magnetic_order_without_4f_moments": "none"}, "notes_on_the_results": {"notes": ["The parameters are for atoms at rest. Velocities are for the γ ray of 73 keV. The splitting has the sign of eQVzz, for the ground level's tabulated quadrupole moment Q of +751 mb (Stone, IAEA, INDC(NDS)-0833, 2021).", "By Löwdin's projections in our DFT code, Ir's d orbitals hold 8.05 electrons, and dxy + dx²−y² − (dxz + dyz)/2 − dz² is +0.09, with z along the axis of Vzz. These counts move charge from anions to cations, so they compare only between sites with like neighbours, and to about 0.03 electron. A positive imbalance makes Vzz more positive, but uneven p orbitals, which aren't counted, often outweigh it.", "The isomer shift is against Ir metal, from the density at the nucleus by a straight line that is fitted to the measured shifts of 7 sites. So few sites make the known error itself unsure, and five of them are complex ions, which we calculated in salts of our own choice. Any hyperfine field from the 4f moments of Er is left out."]}, "run_times": {"this_property": ["Our DFT code, r²SCAN single point with electric field gradients (40 atoms, 128 k-points): 2.8 min on 4 vCPUs (Intel Xeon).", "Our DFT code, r²SCAN single point with electric field gradients on a coarser k-mesh as a check (40 atoms, 5×5×5 k-mesh): 48 s on 4 vCPUs (Intel Xeon).", "Our DFT code, r²SCAN single point (40 atoms, 128 k-points): 81 s on 16 vCPUs (Intel Xeon).", "Together these used 36 vCPU-minutes."]}}